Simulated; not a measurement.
{"formula": "C11H12O7S", "space_group": "P2_1/m", "property": "refractive index and optical absorption", "method": {"name": "r²SCAN+rVV10 by independent particles, moved to HSE06's gap, without excitons, local fields, phonons or spin–orbit coupling", "program": "dft", "known_error": "In our tests on three crystals of molecules or rare-gas atoms the refractive index was 6 to 9% too high, partly because their relaxed cells are denser than the measured ones."}, "notes": ["Local fields, which are strong in a molecule or a molecular ion, would lower the index most along its bonds, and can halve the birefringence, though they hardly changed a carbonate's.", "The onsets rest on HSE06's gap, which is too narrow in such crystals, and leave out excitons, which lower a real edge and so take back much of that error, or reverse it. In our two tests, that gap lay 0.3 and 0.4 eV above the measured edge of absorption.", "The remaining notes are on the crystal's structure and ground state.", "In a crystal of molecules, the gap in r²SCAN+rVV10 was typically 35 to 45% narrower than by G₀W₀ in our tests."], "structure": {"cell": {"a": 8.612, "b": 6.501, "c": 10.589, "beta": 96.73}, "sites": [["C", "2e", 0.0164, 0.25, 0.2926], ["C", "2e", 0.0821, 0.25, 0.5285], ["C", "2e", 0.1317, 0.25, 0.4078], ["C", "2e", 0.1473, 0.25, 0.7667], ["C", "2e", 0.1934, 0.25, 0.6357], ["C", "2e", 0.2904, 0.25, 0.3946], ["C", "2e", 0.3519, 0.25, 0.6214], ["C", "2e", 0.4012, 0.25, 0.5012], ["C", "2e", 0.571, 0.25, 0.4877], ["C", "4f", 0.3651, 0.5436, 0.1146], ["H", "2e", -0.0058, 0.25, 0.111], ["H", "2e", 0.3282, 0.25, 0.3011], ["H", "2e", 0.4375, 0.25, 0.7045], ["H", "2e", 0.7116, 0.25, 0.3596], ["H", "2e", 0.9582, 0.25, 0.5392], ["H", "2e", 0.9644, 0.25, 0.8566], ["H", "4f", 0.3221, 0.5656, 0.2066], ["H", "4f", 0.3186, 0.0961, 0.0681], ["H", "4f", 0.4928, 0.5446, 0.1243], ["O", "2e", -0.0058, 0.25, 0.7679], ["O", "2e", 0.0797, 0.25, 0.1856], ["O", "2e", 0.2421, 0.25, 0.8623], ["O", "2e", 0.5977, 0.25, 0.3668], ["O", "2e", 0.6733, 0.25, 0.5774], ["O", "2e", 0.8743, 0.25, 0.2947], ["O", "2e", 0.8814, 0.25, 0.9867], ["S", "2e", 0.7038, 0.25, 0.9881]], "relaxed_in": "r²SCAN+rVV10", "starting_structure": "a measured one from the Crystallography Open Database"}, "values": {"refractive_index_at_long_wavelengths": 1.71, "electronic_permittivity": 2.94, "refractive_index_at_589_nm": 1.75, "refractive_index_at_589_nm_by_polarisation": {"along b": 1.52, "at 25° from c": 1.82, "at 32° from a": 1.89}, "birefringence_at_long_wavelengths": 0.326, "birefringence_at_589_nm": 0.363, "abbe_number": 27, "onset_of_direct_absorption_at_1_per_μm_eV": 4.71, "onset_above_band_gap_eV": 0.22, "onset_of_direct_absorption_at_10_per_μm_eV": 4.87, "direct_absorption_at_589_nm_per_μm": 0, "efficiency_of_an_ideal_solar_cell_0.5_μm_thick_by_direct_absorption_percent": 0.0}, "ground_state": {"method": "r²SCAN+rVV10", "program": "dft", "energy_above_hull_meV_per_atom": 168, "magnetic_order": "none"}, "notes_on_the_results": {"notes": ["Every transition is moved up by 1.00 eV, which makes the least direct gap 4.53 eV, as in HSE06. The band gap in HSE06 is 4.49 eV, and without phonons nothing is absorbed between the two.", "The transition across r²SCAN+rVV10's least direct gap, at Γ, is forbidden or nearly so: its Kane energy 2|p|²/m is under 0.01 eV. The first transition at that point whose mean Kane energy is 1 eV or more lies 0.35 eV higher.", "Some polarisation reaches 1 per μm at 4.70 eV, and at 4.95 eV all of them do, a spread of 0.25 eV. The first polarisation lies at 22° from c and the last along b, 90° apart.", "Up to 12 eV, the mean ε₂, smoothed by 0.1 eV, has 5 peaks, of which the lowest in energy and the most prominent are 5.5 at 5.4 eV, 2.3 at 6.4 eV, 1.3 at 7.5 eV and 2.1 at 10.1 eV.", "The remaining notes are on the crystal's structure and ground state.", "Its volume ends 8% smaller than in the measured structure from which it began. The calculation leaves out thermal and zero-point expansion."]}, "run_times": {"this_property": ["HSE06 single point with band energies (62 atoms, 12 k-points, bands at 7 k-points): 51 s on 16 vCPUs (Intel Xeon).", "r²SCAN+rVV10 single point with independent-particle optics (62 atoms, 36 k-points, 18-point k-mesh for the optics, 250 bands, k·p interpolation between the k-points): 66 s on 16 vCPUs (Intel Xeon).", "r²SCAN+rVV10 single point with independent-particle optics (62 atoms, 36 k-points, 1 k-point for the optics, 92 empty bands): 28 s on 16 vCPUs (Intel Xeon).", "Together these used 39 vCPU-minutes."]}}